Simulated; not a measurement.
{"formula": "Y10OsAl3", "space_group": "P6_3/mmc", "property": "plasma frequency and Fermi velocity", "method": {"name": "r²SCAN", "program": "The DFT code and BoltzTraP2 26.3.1", "known_error": "In our tests on 28 metals, its plasma frequencies missed the measured ones by 13% in the median and were mostly too high, most of all in the magnets Fe and FeSn, at 1.7 and 2.6 times the measured."}, "notes": ["BoltzTraP2 interpolated the bands from 400 irreducible k-points. The sums over the Fermi surface are at 300 K, without spin–orbit coupling. The plasma frequency is Drude's, unscreened. All electrons are taken to have one mean free path λ, which isn't calculated. Correlations that make electrons heavier are left out."], "structure": {"cell": {"a": 9.602, "c": 9.666}, "sites": [["Y", "2a", 0, 0, 0], ["Y", "6h", 0.5394, 0.0788, 0.25], ["Y", "12k", 0.208, 0.416, 0.06], ["Os", "2c", "1/3", "2/3", 0.25], ["Al", "6h", 0.8882, 0.7764, 0.25]], "relaxed_in": "r²SCAN", "starting_structure": "a calculated one from the Materials Cloud three-dimensional crystals database, as copied in the data set Massive Atomic Diversity"}, "values": {"plasma_frequency_eV": 1.54, "rms_fermi_velocity_1e5_m_per_s": 1.76, "resistivity_times_mean_free_path_1e-16_ohm_m2": 41.6, "lowest_plasma_frequency_eV": 1.41, "highest_plasma_frequency_eV": 1.6, "resistivity_times_mean_free_path_along_best_axis_1e-16_ohm_m2": 38.4, "resistivity_times_mean_free_path_along_worst_axis_1e-16_ohm_m2": 50.1}, "ground_state": {"method": "r²SCAN", "program": "dft", "energy_above_hull_meV_per_atom": 0, "magnetic_order": "none"}, "notes_on_the_results": {"notes": ["The plasma frequency is 1.60 eV in the ab plane and 1.41 along c, with a root mean square of 1.54. On their own k-mesh, these sums have 0.80 states per eV and atom at the Fermi level.", "The resistivity times λ is 38.4 × 10⁻¹⁶ Ω m² in the ab plane and 50.1 along c, with a harmonic mean of 41.6."]}, "run_times": {"this_property": ["r²SCAN single point with band energies, 9 runs (28 atoms, 4×4×4 k-mesh): from 14 s (bands at 15 k-points) to 98 s (bands at 320 k-points) on 16 vCPUs (AMD EPYC), summing to 9.4 min.", "BoltzTraP2, band interpolation and Boltzmann transport, 5 runs (28 atoms): from 3 s (14 bands, 15 irreducible k-points) to 8 s (15 bands, 400 irreducible k-points) on 4 vCPUs (AMD EPYC), summing to 23 s.", "Together these used 2.5 vCPU-hours."]}}